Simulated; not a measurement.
{"formula": "TbCu(SO4)(OH)3", "space_group": "Pnma", "property": "electric field gradients and quadrupole couplings", "method": {"name": "r²SCAN+U (U = 3 eV on Cu)", "program": "our DFT code", "known_error": "In our tests on 74 crystals, none a known magnet or with a U, 83 quadrupole couplings lay typically 10% from the measured ones, but small ones can be far off, and in four salts with nearly degenerate d orbitals Fe's Mössbauer splittings were mostly 1.6 to 3 times too large."}, "notes": ["The gradients are for atoms at rest. Vzz is the tensor's principal value of largest size. A coupling is the size of eQVzz/h, for the isotope's tabulated quadrupole moment Q (Stone, IAEA, INDC(NDS)-0833, 2021). A site's number counts its element's sites in the structure's order.", "The gradients are those of the magnetic state, whose order, uneven filling of the orbitals or slight distortion can give a site a gradient or an asymmetry that the structure's symmetry forbids. Where it makes a site's atoms differ, the largest is given. An NQR line leaves out the hyperfine field of that order, which would split it.", "Our tests had no ²H. Where water or a CH₃, NH₃ or NH₄ group turns, a measured coupling is an average, and can be far smaller.", "Any hyperfine field from the 4f moments of Tb is left out.", "The remaining notes are on the crystal's structure and ground state.", "Tb is calculated as trivalent, with its 4f electrons held in the core, so their moment and levels are left out. Its PAW file is pslibrary's, regenerated with an added f projector that was set by agreement with VASP.", "Tb's filled 4f level can really lie above the anions' bands, and narrow the gap greatly.", "In our tests on ten oxides and oxychlorides of divalent Cu, the gap in r²SCAN with a U missed measured ones by 0.4 eV on average, and was from 1.0 too narrow to 0.4 too wide.", "r²SCAN+U can choose the wrong magnetic order, or give one to a crystal that really has none."], "caution": "The crystal's structure or ground state is in some doubt; see the notes after the results.", "structure": {"cell": {"a": 14.048, "b": 6.181, "c": 6.34}, "sites": [["Tb", "4c", 0.0808, 0.25, 0.4357], ["Cu", "4a", 0, 0, 0], ["H", "4c", 0.1334, 0.25, -0.0396], ["H", "8d", 0.1015, 0.5711, 0.7182], ["S", "4c", 0.3072, 0.25, 0.7319], ["O", "4c", 0.0807, 0.25, 0.0602], ["O", "4c", 0.2029, 0.25, 0.696], ["O", "4c", 0.3599, 0.25, 0.5313], ["O", "8d", 0.0383, 0.5115, 0.6997], ["O", "8d", 0.169, 0.5558, 0.3578]], "relaxed_in": "r²SCAN+U (U = 3 eV on Cu)", "starting_structure": "a measured one from the Crystallography Open Database"}, "values": {"sites": {"Tb": {"Vzz_1e21_V_per_m2": null}, "Cu": {"Vzz_1e21_V_per_m2": -14.2, "asymmetry": 0.05, "Vzz_axis": "at 90° to its shortest bond (to O)", "isotope": "63Cu", "quadrupole_coupling_size_MHz": 75.4, "highest_NQR_line_MHz": 37.7}, "H1": {"Vzz_1e21_V_per_m2": 3.8, "asymmetry": 0.02, "isotope": "2H", "quadrupole_coupling_size_MHz": 0.262, "highest_NQR_line_MHz": 0.198}, "H2": {"Vzz_1e21_V_per_m2": 4.21, "asymmetry": 0.02, "isotope": "2H", "quadrupole_coupling_size_MHz": 0.291, "highest_NQR_line_MHz": 0.22}, "S": {"Vzz_1e21_V_per_m2": -0.74, "asymmetry": 0.0, "isotope": "33S", "quadrupole_coupling_size_MHz": 1.25, "highest_NQR_line_MHz": 0.623}, "O1": {"Vzz_1e21_V_per_m2": 9.38, "asymmetry": 0.43, "isotope": "17O", "quadrupole_coupling_size_MHz": 5.8, "highest_NQR_line_MHz": 1.68}, "O2": {"Vzz_1e21_V_per_m2": 13.9, "asymmetry": 0.17, "isotope": "17O", "quadrupole_coupling_size_MHz": 8.61, "highest_NQR_line_MHz": 2.57}, "O3": {"Vzz_1e21_V_per_m2": 13.3, "asymmetry": 0.06, "isotope": "17O", "quadrupole_coupling_size_MHz": 8.26, "highest_NQR_line_MHz": 2.48}, "O4": {"Vzz_1e21_V_per_m2": 11.2, "asymmetry": 0.56, "isotope": "17O", "quadrupole_coupling_size_MHz": 6.93, "highest_NQR_line_MHz": 1.97}, "O5": {"Vzz_1e21_V_per_m2": 13.9, "asymmetry": 0.03, "isotope": "17O", "quadrupole_coupling_size_MHz": 8.62, "highest_NQR_line_MHz": 2.59}}}, "ground_state": {"method": "r²SCAN+U", "program": "our DFT code", "energy_above_hull_meV_per_atom": 0, "magnetic_order_without_4f_moments": "ferromagnetic", "kind_of_order_is_decided_in_this_method": false}, "notes_on_the_results": {"notes": ["In 10²¹ V/m², Vzz comes out as +14.9 (asymmetry 0.24) at Tb. That isn't given as a value, since the 4f electrons are frozen as a round shell, which leaves out their own gradient.", "Among the atoms of Cu, Vzz lies along 4 different directions.", "By Löwdin's projections, Cu's d orbitals hold 9.26 electrons, and dxy + dx²−y² − (dxz + dyz)/2 − dz² is −0.67, with z along the axis of Vzz. These counts move charge from anions to cations, so they compare only between sites with like neighbours, and to about 0.03 electron. A positive imbalance makes Vzz more positive, but uneven p orbitals, which aren't counted, often outweigh it.", "The remaining notes are on the crystal's structure and ground state.", "The magnetic order is undecided, since the lowest states are too close to rank with confidence.", "The electrons with a U may settle in several states, and this is the lowest that a search found in this cell."]}, "run_times": {"this_property": ["Our DFT code, r²SCAN+U single point with electric field gradients (52 atoms, 72 k-points, spin-polarised): 1.7 min on 16 vCPUs (AMD EPYC).", "Our DFT code, r²SCAN+U single point (52 atoms, 72 k-points, spin-polarised): 1.9 min on 16 vCPUs (AMD EPYC).", "Together these used 58 vCPU-minutes."]}}